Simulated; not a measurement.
{"formula": "Co2Ta9S6", "space_group": "P-62m", "property": "surface energy and work function", "of": {"face": "(1 1 -2 0)", "terminations": ["S (out of Ta2S), with 2 Ta at 0.60 Å and Ta at 1.87 Å beneath it as cut", "2 S, with 2 Ta (out of Ta2S) at 0.94 Å and S at 1.64 Å beneath it as cut"]}, "method": {"name": "r²SCAN on a slab", "program": "dft", "known_error": "In our r²SCAN tests on four faces of Fe and Ni, work functions were 0.25 to 1.0 eV too low, and Fe's mean surface energy matched measurement; other magnets' are untested."}, "notes": ["The slab was started in the crystal's magnetic order, and no other was tried at the face.", "The surface stress is rough: in our test on one face of a metal, it went from 0.8 to 1.9 N/m with the mesh and the thickness.", "The moments are sizes, for each element's outermost atoms, however deep those lie. Each is within a sphere whose radius is about 0.4 of its atom's shortest bond, so a change in that bond at the face changes the value by that alone.", "The cut isn't flat, but goes round some atoms.", "The cut breaks 16.9 Ta–Ta (3.06 to 3.54 Å), 10.1 Ta–S (2.40 to 2.53 Å) and 3.4 Co–Ta (2.99 Å) bonds per nm², for the two new faces together.", "The slab's two sides differ, so its energy and stress are their means, and any pair of numbers is in the order of the terminations.", "The slab is bare and stoichiometric. A learned potential (PET-OMat) chose its cut and starting positions, from which r²SCAN relaxed it, with its middle held. A reconstruction may have been missed, and no other thickness was tried.", "The values leave out spin–orbit coupling.", "The remaining notes are on the crystal's structure and ground state.", "A measured crystal that otherwise matches it is reported with a distortion to a lower symmetry, which the calculated one lacks.", "r²SCAN can give a metal moments that are too large, or that the real one lacks, and can choose the wrong order."], "caution": "The crystal's structure or ground state is in some doubt; see the notes after the results.", "values": {"mean_surface_energy_J_per_m2": 1.38, "work_function_eV": [3.35, 4.73], "mean_tensile_surface_stress_averaged_over_directions_N_per_m": -0.7, "outer_atoms_move_out_from_slab_middle_A": [{"S": 0.07}, {"S": 0.19}], "moment_within_spheres_of_topmost_atoms_μB": [{"Co": 0.02}, {"Co": 1.06}], "their_moment_within_spheres_in_the_crystal_μB": [{"Co": 0.96}, {"Co": 0.96}]}, "structure": {"cell": {"a": 10.224, "c": 3.346}, "sites": [["Co", "2c", "1/3", "2/3", 0], ["Ta", "3f", 0.4556, 0, 0], ["Ta", "6k", 0.2002, 0.737, 0.5], ["S", "3f", 0.7037, 0, 0], ["S", "3g", 0.2728, 0, 0.5]], "relaxed_in": "r²SCAN", "starting_structure": "a calculated one from the Materials Project", "slab": {"atoms": 102, "thickness_A": 15.3, "surface_cell": {"a": 6.69, "b": 17.71, "gamma": 90.0}}}, "ground_state": {"method": "r²SCAN", "program": "dft", "energy_above_hull_meV_per_atom": 0, "magnetic_order": "antiferromagnetic"}, "notes_on_the_results": {"notes": ["The remaining notes are on the crystal's structure and ground state.", "In its magnetic order, a distortion shifts atoms by up to 0.01 Å, which is averaged out in the structure that is given."]}, "run_times": {"this_property": ["The learned potential PET-OMat, first guess at the structure, which DFT may not use (34 atoms): 16 s on 4 vCPUs (AMD EPYC).", "The learned potential PET-OMat, screening and relaxations of candidate slabs, 4 runs: from 9 s (at most 96 atoms) to 2.3 min (at most 96 atoms, 3 faces) on 16 vCPUs, summing to 5.4 min.", "r²SCAN relaxation in a fixed cell, 3 runs (68 atoms, spin-polarised, cell with vacuum): from 10 min (16 k-points, 7 steps) to 15 min (16 k-points, 10 steps) on 16 vCPUs (AMD EPYC), summing to 37 min.", "r²SCAN relaxation in a fixed cell (102 atoms, 18 k-points, spin-polarised, cell with vacuum, 6 steps): 6.3 min on 32 vCPUs (AMD EPYC).", "r²SCAN single point, 6 runs (spin-polarised): from 4.8 min (68 atoms, 81 k-points, cell with vacuum) to 7.0 min (68 atoms, 36 k-points, cell with vacuum) on 32 vCPUs (AMD EPYC), summing to 36 min.", "r²SCAN single point (34 atoms, 396 k-points, spin-polarised): 5.5 min on 16 vCPUs (AMD EPYC).", "Together these used 35 vCPU-hours.", "These runs were for 4 cuts of its faces together."]}}